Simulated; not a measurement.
{"formula": "Al8SbAs7", "space_group": "F-43m", "property": "self-trapping of a carrier as a small polaron", "of": {"carrier": "electron"}, "method": {"name": "r²SCAN supercell at one k-point, searched from several distortions in PBEsol, with the carrier's self-interaction avoided by taking its energy from an orbital of the distorted, neutral cell and its forces from a run with a twentieth of it", "program": "VASP 6.6.1, with our DFT code for the permittivities", "known_error": "In 34 cases in oxides and halides, of which only three were free holes, it agreed with measurement on whether a carrier traps itself."}, "notes": ["A starting distortion around a single atom was calculated for Al, and for no other element.", "Only a few of the crystal's bonds and sites were distorted, so a trap elsewhere isn't ruled out.", "The values leave out spin–orbit coupling.", "The remaining notes are on the crystal's structure and ground state.", "The gap in r²SCAN is typically 20 to 30% too narrow, by our tests.", "With spin–orbit coupling a gap in r²SCAN is usually too narrow, so it needn't be nearer the real one than the gap without."], "values": {"trapping_energy_eV": 0.0}, "structure": {"cell": {"a": 11.485}, "sites": [["Al", "16e", 0.13, 0.13, 0.13], ["Al", "16e", 0.6246, 0.6246, 0.6246], ["Sb", "4a", 0, 0, 0], ["As", "4b", 0.5, 0.5, 0.5], ["As", "24g", 0.5004, 0.25, 0.25]], "relaxed_in": "r²SCAN", "starting_structure": "an ordered model of a disordered alloy, made by putting other elements into a structure from the Materials Project or the Crystallography Open Database and relaxing it with the learned potential PET-OMat"}, "ground_state": {"method": "r²SCAN", "program": "our DFT code", "energy_above_hull_meV_per_atom": 20, "magnetic_order": "none"}, "notes_on_the_results": {"notes": ["The supercell has 64 atoms, and its images lie 11.5 Å apart. In that cell, at one mean-value k-point, away from Γ, VASP relaxed three starting distortions with PBEsol, in which none bound the electron, and then the likeliest of them with r²SCAN. In r²SCAN, at that k-point, the undistorted cell's lowest empty orbital is 49% on As and 47% on Al, counting only what lies within spheres about the atoms, which would miss much of it if it is s-like.", "No self-trapped electron was found. From the likeliest starting structure it spread too far to count as localised in both functionals, even when the forces that it exerts on the atoms were artificially increased. So the trapping energy is given as 0. A large polaron, wider than the cell, isn't ruled out."]}, "run_times": {"this_property": ["Our DFT code, r²SCAN single point (16 atoms, 3×3×3 k-mesh): 7 s on 4 vCPUs (AMD EPYC).", "Our DFT code, r²SCAN DFPT Γ-point phonons, permittivity and Born charges with their ground state (16 atoms, 4×4×4 k-mesh, 4×4×4 k-mesh for the density and further k-points of its own for the field's response): 36 s on 16 vCPUs (AMD EPYC)."]}}